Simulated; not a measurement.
{"material": "amorphous Si₀.₇Sc₀.₃O₁.₈₅ on 4H-SiC", "family": "amorphous insulators on GaN and silicon carbide", "design": {"channel": "4H-SiC", "host": "Si", "guest": "Sc", "share": 0.3, "nitrogen": 0}, "what": "one cell of amorphous Si₀.₇Sc₀.₃O₁.₈₅", "formula": "Sc12O74Si28", "method": "Quenched from the melt with the learned potential PET-MAD, which also gave the vibrations, and relaxed with its cell in r²SCAN (our DFT code). The gap with vibrations is from one snapshot, so its difference from the gap at rest is noisy. A gap is at Γ. It passes over one filled level for every 20 anions, and up to as many empty ones that are spread over fewer than ten atoms. The optical permittivity is from r²SCAN in VASP.", "check_against_measurements": {"summary": "Barriers for holes were compared with 18 photoemission values from three groups, mostly of simple oxides on GaN. A change of insulator within one group's values was 0.63 eV off, against 1.03 eV for predicting no change, but among the metal oxides alone it was hardly better than predicting no change. Barriers for electrons failed the same check (1.6 eV off, no better than no change), and oxynitrides, the interface's own dipole and the other properties are unchecked.", "properties": {"barrier for holes": {"bar": "missed, with an error in a change of 0.63 eV, where 0.5 was allowed and predicting no change gives 1.03", "least_change_taken_as_resolved": "0.65 eV"}}, "failed": {"barrier for electrons": "an error in a change of 1.63 eV, against a bar of 0.50 and 1.60 for predicting no change"}}, "known_limit": "Against 12 measured cases on GaN and SiC, ten of this method's conduction edges were within about 0.8 eV, as often high as low. MgO's was about 3 eV too low, and that of an oxide of Al and Ti 1.5 eV too high. So a change in the barrier for electrons between insulators was no better than predicting none.", "caveats": ["By our own rule, a cell is partly crystallised if its cations' strongest Bragg peak is over half a perfect crystal's. Glassy ones have 0.15 to 0.4 of it, and some lie between.", "The hybrid's gaps of these glasses can miss those of real films by about 2 eV either way. Silica's is 9.9 eV against a measured 8.9 (Afanas'ev and Stesmans, 2000), and MgO's barriers on GaN are 2.3 eV for holes and 0.1 for electrons, against a measured 1.2 and 2.8 (Supardan and colleagues, 2019)."], "quench_ps": 13.8, "partly_crystallised": false, "density_g_cm3": 2.682, "optical_permittivity_zz": 2.632, "gap_ev": {"r2scan": 4.992, "hse06": 6.327, "dielectric_dependent_pbe0": 8.396, "dielectric_dependent_pbe0_with_vibrations": 8.046}, "cations": {"Sc": {"anions_around": 5.75, "median_bond_angstrom": 2.138}, "Si": {"anions_around": 4.0, "median_bond_angstrom": 1.624}}, "largest_force_left_ev_angstrom": 0.029, "structure_from_learned_potential": {"lattice_angstrom": [[11.711, 0.0, 0.0], [0.0, 11.711, 0.0], [0.0, 0.0, 11.711]], "sites_fractional": [["O", 0.1913, 0.573, 0.3015], ["O", 0.2289, 0.0495, 0.3409], ["O", 0.1213, 0.7758, 0.7123], ["O", 0.4624, 0.8043, 0.6292], ["Si", 0.4377, 0.6733, 0.6704], ["Si", 0.9882, 0.0178, 0.608], ["Sc", 0.2335, 0.9687, 0.7328], ["Si", 0.1033, 0.9564, 0.0063], ["O", 0.4553, 0.0138, 0.1737], ["O", 0.9466, 0.6671, 0.6024], ["O", 0.0466, 0.0804, 0.9761], ["Si", 0.9819, 0.7718, 0.6835], ["O", 0.4658, 0.9102, 0.3664], ["O", 0.021, 0.4152, 0.2625], ["O", 0.6221, 0.83, 0.7816], ["Si", 0.7789, 0.6432, 0.1546], ["Sc", 0.7244, 0.4464, 0.3425], ["O", 0.222, 0.7019, 0.1072], ["O", 0.2953, 0.3582, 0.6218], ["Sc", 0.8687, 0.0164, 0.9865], ["O", 0.4888, 0.1969, 0.8043], ["Si", 0.0785, 0.3079, 0.3212], ["O", 0.5533, 0.8262, 0.996], ["Si", 0.7264, 0.4684, 0.9697], ["O", 0.2235, 0.6567, 0.8759], ["O", 0.6142, 0.0217, 0.8806], ["Si", 0.2452, 0.1424, 0.2383], ["O", 0.6822, 0.4032, 0.085], ["O", 0.6445, 0.6813, 0.1621], ["O", 0.5327, 0.128, 0.3606], ["O", 0.0347, 0.6365, 0.9944], ["O", 0.9836, 0.2854, 0.7913], ["O", 0.2154, 0.4935, 0.0269], ["Si", 0.9907, 0.5353, 0.6198], ["O", 0.5158, 0.6022, 0.5841], ["O", 0.8502, 0.8962, 0.3584], ["O", 0.1788, 0.3332, 0.4166], ["O", 0.6719, 0.7685, 0.5115], ["O", 0.1397, 0.9261, 0.1376], ["Si", 0.4849, 0.0681, 0.8468], ["Si", 0.7889, 0.9963, 0.284], ["Si", 0.5473, 0.8977, 0.6837], ["O", 0.6619, 0.5574, 0.4335], ["Si", 0.4882, 0.5524, 0.8981], ["O", 0.285, 0.7822, 0.3123], ["O", 0.574, 0.3322, 0.2728], ["O", 0.2521, 0.1308, 0.7665], ["O", 0.7678, 0.8726, 0.9582], ["Si", 0.4735, 0.2513, 0.3366], ["O", 0.8239, 0.5607, 0.2537], ["Si", 0.2942, 0.397, 0.9703], ["Si", 0.8667, 0.3551, 0.7705], ["Si", 0.589, 0.6611, 0.4799], ["O", 0.8612, 0.7514, 0.1396], ["O", 0.0621, 0.0312, 0.7243], ["O", 0.142, 0.2294, 0.2262], ["O", 0.4138, 0.3192, 0.4387], ["Si", 0.2856, 0.3009, 0.499], ["Sc", 0.4324, 0.1717, 0.0782], ["O", 0.476, 0.6472, 0.8001], ["Si", 0.6618, 0.2901, 0.1628], ["Si", 0.1696, 0.622, 0.0018], ["O", 0.1041, 0.551, 0.7041], ["Sc", 0.3395, 0.2772, 0.7602], ["O", 0.8208, 0.4049, 0.8958], ["O", 0.4911, 0.6923, 0.3834], ["O", 0.7654, 0.2803, 0.7163], ["Si", 0.6434, 0.885, 0.9065], ["O", 0.2736, 0.1642, 0.5201], ["O", 0.9733, 0.2273, 0.3652], ["O", 0.4456, 0.7819, 0.1761], ["Si", 0.1883, 0.6533, 0.7416], ["Sc", 0.3249, 0.9363, 0.0775], ["O", 0.2679, 0.0943, 0.1116], ["O", 0.4454, 0.9776, 0.746], ["Sc", 0.7764, 0.8975, 0.5219], ["O", 0.6563, 0.9644, 0.2613], ["O", 0.64, 0.9777, 0.6183], ["O", 0.2221, 0.3133, 0.8856], ["O", 0.7839, 0.3279, 0.4402], ["Si", 0.5356, 0.7232, 0.0881], ["Sc", 0.7442, 0.1185, 0.7189], ["Si", 0.2059, 0.0499, 0.4809], ["Sc", 0.9773, 0.8626, 0.2018], ["Sc", 0.9019, 0.7314, 0.958], ["Si", 0.1948, 0.6967, 0.2475], ["O", 0.7856, 0.1063, 0.368], ["O", 0.8576, 0.0617, 0.5978], ["O", 0.9856, 0.8796, 0.0036], ["O", 0.3676, 0.2166, 0.252], ["Sc", 0.0968, 0.1808, 0.8404], ["O", 0.0629, 0.7388, 0.2761], ["O", 0.0661, 0.0542, 0.4989], ["Si", 0.528, 0.0074, 0.2895], ["O", 0.9095, 0.7689, 0.7968], ["O", 0.3744, 0.325, 0.0523], ["O", 0.7839, 0.5887, 0.0204], ["O", 0.302, 0.6525, 0.664], ["O", 0.2489, 0.9517, 0.566], ["Sc", 0.0247, 0.5594, 0.3381], ["O", 0.615, 0.4975, 0.8934], ["O", 0.8963, 0.465, 0.6906], ["O", 0.4767, 0.6167, 0.0217], ["O", 0.8354, 0.0864, 0.8476], ["Si", 0.8366, 0.2342, 0.357], ["O", 0.3887, 0.4561, 0.878], ["O", 0.2129, 0.9248, 0.9274], ["Si", 0.4225, 0.7886, 0.3168], ["O", 0.7843, 0.2777, 0.2287], ["O", 0.8646, 0.0085, 0.1693], ["O", 0.6037, 0.1869, 0.1003], ["O", 0.4088, 0.0453, 0.9582], ["O", 0.0133, 0.4952, 0.4924], ["O", 0.9508, 0.8787, 0.5976]]}, "structure_after_r2scan": {"lattice_angstrom": [[11.538, -0.273, -0.31], [-0.273, 12.084, 0.317], [-0.31, 0.317, 11.166]], "sites_fractional": [["O", 0.192, 0.5821, 0.316], ["O", 0.2603, 0.0537, 0.3422], ["O", 0.11, 0.7655, 0.6891], ["O", 0.4485, 0.8215, 0.6213], ["Si", 0.4305, 0.6924, 0.6713], ["Si", 0.9878, 0.0068, 0.5797], ["Sc", 0.2323, 0.9926, 0.747], ["Si", 0.0984, 0.9583, 0.9996], ["O", 0.4652, 0.0215, 0.1868], ["O", 0.9315, 0.6649, 0.5712], ["O", 0.0392, 0.075, 0.9541], ["Si", 0.9681, 0.7587, 0.6663], ["O", 0.4775, 0.9009, 0.3824], ["O", 0.0421, 0.4159, 0.244], ["O", 0.6183, 0.8435, 0.7658], ["Si", 0.774, 0.6355, 0.1668], ["Sc", 0.7748, 0.4447, 0.4168], ["O", 0.2266, 0.7008, 0.1047], ["O", 0.3142, 0.3426, 0.6446], ["Sc", 0.8607, 0.0055, 0.9377], ["O", 0.4982, 0.1867, 0.8752], ["Si", 0.1008, 0.3178, 0.3217], ["O", 0.5724, 0.7969, 0.9943], ["Si", 0.7097, 0.4757, 0.9723], ["O", 0.2017, 0.6445, 0.8693], ["O", 0.6325, 0.0027, 0.9153], ["Si", 0.2612, 0.1498, 0.2336], ["O", 0.6657, 0.4126, 0.0935], ["O", 0.6411, 0.6658, 0.186], ["O", 0.5379, 0.1234, 0.3865], ["O", 0.0281, 0.6199, 0.0177], ["O", 0.9533, 0.2895, 0.7977], ["O", 0.2161, 0.4905, 0.0426], ["Si", 0.9641, 0.5362, 0.6046], ["O", 0.519, 0.6195, 0.6067], ["O", 0.8707, 0.9093, 0.3379], ["O", 0.203, 0.3592, 0.4186], ["O", 0.6808, 0.7584, 0.5014], ["O", 0.1374, 0.9364, 0.1412], ["Si", 0.5077, 0.0547, 0.8687], ["Si", 0.8002, 0.0038, 0.257], ["Si", 0.5442, 0.9158, 0.6646], ["O", 0.6618, 0.5417, 0.4609], ["Si", 0.472, 0.5662, 0.9044], ["O", 0.2905, 0.79, 0.3096], ["O", 0.5838, 0.3354, 0.3062], ["O", 0.2527, 0.1441, 0.7942], ["O", 0.7827, 0.8503, 0.9307], ["Si", 0.4844, 0.2453, 0.3541], ["O", 0.8281, 0.5545, 0.2715], ["Si", 0.2785, 0.4032, 0.9676], ["Si", 0.8374, 0.3591, 0.7738], ["Si", 0.5943, 0.6494, 0.4887], ["O", 0.8555, 0.7444, 0.1445], ["O", 0.0634, 0.0419, 0.6996], ["O", 0.1545, 0.229, 0.2367], ["O", 0.4221, 0.2906, 0.4638], ["Si", 0.2916, 0.296, 0.515], ["Sc", 0.4509, 0.171, 0.0676], ["O", 0.4585, 0.6733, 0.8143], ["Si", 0.667, 0.3118, 0.194], ["Si", 0.1643, 0.6135, 0.0076], ["O", 0.0913, 0.5468, 0.6768], ["Sc", 0.3532, 0.2783, 0.8035], ["O", 0.7975, 0.4125, 0.8979], ["O", 0.4899, 0.6807, 0.3863], ["O", 0.733, 0.2839, 0.7173], ["Si", 0.6502, 0.8688, 0.9026], ["O", 0.2319, 0.1719, 0.5242], ["O", 0.9954, 0.2513, 0.3917], ["O", 0.4565, 0.7882, 0.1787], ["Si", 0.1765, 0.6493, 0.7246], ["Sc", 0.322, 0.9407, 0.0948], ["O", 0.2769, 0.1028, 0.1037], ["O", 0.4733, 0.0077, 0.7357], ["Sc", 0.7625, 0.8996, 0.491], ["O", 0.6699, 0.9717, 0.3062], ["O", 0.6377, 0.9826, 0.5809], ["O", 0.1953, 0.3308, 0.8769], ["O", 0.7894, 0.2715, 0.482], ["Si", 0.5343, 0.712, 0.1011], ["Sc", 0.7562, 0.1434, 0.6418], ["Si", 0.2115, 0.0475, 0.4782], ["Sc", 0.9728, 0.8617, 0.1984], ["Sc", 0.9022, 0.7209, 0.9597], ["Si", 0.1965, 0.7008, 0.2491], ["O", 0.8274, 0.1246, 0.3017], ["O", 0.8661, 0.0613, 0.5395], ["O", 0.9859, 0.873, 0.9931], ["O", 0.3855, 0.2252, 0.2463], ["Sc", 0.0854, 0.1965, 0.8272], ["O", 0.063, 0.7355, 0.2651], ["O", 0.0721, 0.0147, 0.467], ["Si", 0.5353, 0.01, 0.3133], ["O", 0.9077, 0.7271, 0.7869], ["O", 0.3695, 0.3122, 0.0192], ["O", 0.7747, 0.5894, 0.0264], ["O", 0.2942, 0.6554, 0.6526], ["O", 0.2679, 0.9668, 0.5805], ["Sc", 0.0195, 0.5546, 0.3117], ["O", 0.5965, 0.5126, 0.8907], ["O", 0.8687, 0.4675, 0.682], ["O", 0.4641, 0.6085, 0.0401], ["O", 0.8239, 0.0688, 0.7823], ["Si", 0.8573, 0.2352, 0.3689], ["O", 0.3688, 0.4741, 0.8748], ["O", 0.2071, 0.9273, 0.9257], ["Si", 0.4309, 0.7868, 0.3238], ["O", 0.7968, 0.3256, 0.2649], ["O", 0.84, 0.9936, 0.1244], ["O", 0.6156, 0.2013, 0.1372], ["O", 0.4177, 0.0068, 0.9646], ["O", 0.9527, 0.4855, 0.4718], ["O", 0.9301, 0.876, 0.5977]]}, "run_times": ["r²SCAN and HSE06 on the channel's crystal in our DFT code (8 atoms): 8 s on 16 vCPUs (Intel Xeon).", "melt, quench and vibrations of the glass with PET-MAD, 6 runs (114 atoms): 978 to 2,525 s each on 4 vCPUs (AMD EPYC, Intel Xeon).", "r²SCAN relaxation of the glass in our DFT code, 6 runs (114 atoms): 125 to 663 s each on 16 vCPUs (AMD EPYC, Intel Xeon).", "levels of the glass in our DFT code, once with HSE06 and twice with dielectric-dependent PBE0, 6 runs (114 atoms): 268 to 544 s each on 16 vCPUs (AMD EPYC, Intel Xeon).", "melt and quench of the insulator on the channel with PET-MAD, 10 runs (294 atoms): 718 to 2,287 s each on 16 vCPUs (AMD EPYC, Intel Xeon).", "r²SCAN relaxation of the stack in our DFT code, 10 runs (390 atoms): 190 to 456 s each on 16 vCPUs (AMD EPYC, Intel Xeon)."]}